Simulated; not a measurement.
{"formula": "Ti2VO2(PO4)2", "space_group": "P2_1/c", "property": "effective masses", "method": {"name": "r²SCAN+U without spin–orbit coupling or phonons, as the bare bands' conductivity masses, averaged over each edge's carriers at 300 K", "program": "The DFT code and BoltzTraP2 26.3.1"}, "notes": ["A carrier's mass is the harmonic mean over directions.", "The distance to the next band is the least at one k-point, among the states within 0.1 eV of the edge.", "The moments are held in their order, which a real crystal may have lost at 300 K. Another order, even of nearly the same energy, can halve or double a heavy mass.", "Values are capped at 50 mₑ. A heavier mass is only rough, and the interpolation's noise can make it far too light.", "These masses can depend strongly on the U, and with the same U two codes differed by a quarter in one of our tests. Real carriers in such a crystal may hop as small polarons, which are left out.", "The remaining notes are on the crystal's structure and ground state.", "In our tests on oxides, the gap in r²SCAN with a U missed measured ones by 0.5 eV on average, and was about as often too wide as too narrow.", "r²SCAN+U can choose the wrong magnetic order, or give one to a crystal that really has none."], "caution": "Some of these results are doubtful; see the notes after them.", "structure": {"cell": {"a": 7.377, "b": 7.442, "c": 7.334, "beta": 119.29}, "sites": [["Ti", "4e", 0.2658, 0.2239, 0.7901], ["V", "2a", 0, 0, 0], ["P", "4e", 0.2476, 0.6221, 0.9982], ["O", "4e", 0.0589, 0.7482, 0.909], ["O", "4e", 0.2224, 0.0041, 0.3201], ["O", "4e", 0.2309, 0.1621, 1.0026], ["O", "4e", 0.2598, 0.5101, 0.1786], ["O", "4e", 0.4419, 0.7374, 0.0744]], "relaxed_in": "r²SCAN+U (U = 1.4 eV on Ti and 1 eV on V)", "starting_structure": "a guess, made by putting other elements into another crystal's structure, and relaxing or resizing it with learned potentials"}, "values": {"electron_mass_mₑ": 7.8, "electron_masses_by_direction_mₑ": {"along b": 5.2, "along [101]": 6.2, "along [10−1]": 29}, "electron_density_of_states_mass_mₑ": 7.3, "effective_density_of_conduction_states_at_300_K_per_cm3": 5e+20, "conduction_bottom_at": "Γ", "distance_to_the_next_conduction_band_of_its_spin_eV": 0.03, "hole_mass_mₑ": 41, "hole_masses_by_direction_mₑ": {"at 11° from a": 30, "along b": 31, "at 11° from the normal to the ab plane": "over 50"}, "hole_density_of_states_mass_mₑ": 16, "effective_density_of_valence_states_at_300_K_per_cm3": 1.6e+21, "valence_top_at": "Γ", "distance_to_the_next_valence_band_of_its_spin_eV": 0.08}, "ground_state": {"method": "r²SCAN+U", "program": "dft", "energy_above_hull_meV_per_atom": 0, "magnetic_order": "antiferromagnetic", "kind_of_order_is_decided_in_this_method": false}, "notes_on_the_results": {"notes": ["Holes, whose edge lies at Γ: 30.3 mₑ at 11° from a, 31.4 along b and 120 at 11° from the normal to the ab plane, with a harmonic mean of 41.2. Their density-of-states mass, with all bands and valleys, is 16.0 mₑ. At the edge's own wavevector, the next band of its spin lies 0.12 eV lower. Among the states within 0.1 eV of the edge, that vertical distance falls to about 0.08 eV.", "The gap of these bands, 0.97 eV, is well under HSE06's, 1.80, but HSE06 can overstate the gaps of such compounds, so either may be the nearer.", "The remaining notes are on the crystal's structure and ground state.", "The magnetic order is undecided, since the lowest states are too close to rank with confidence.", "The gap depends on the order: in r²SCAN+U and on the same k-points, another state, with a net moment of 3.0 μB per formula unit, has a gap that is 0.06 eV narrower."], "on_the_method": {"known_error": "We have no test on magnets or on bands as narrow as its electrons' and holes', whose masses depend strongly on the functional and the U, and whose real carriers often hop as small polarons."}}, "run_times": {"this_property": ["r²SCAN+U single point with band energies, 5 runs (30 atoms, 5×5×5 k-mesh, spin-polarised): from 45 s (bands at 28 k-points) to 1.9 min (bands at 302 k-points) on 16 vCPUs (AMD EPYC), summing to 7.0 min.", "BoltzTraP2, band interpolation and Boltzmann transport (30 atoms, 22 bands, 368 irreducible k-points): 11 s on 4 vCPUs (Intel Xeon).", "Together these used 1.9 vCPU-hours."]}}